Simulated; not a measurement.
{"formula": "CsFe2PdCl8", "space_group": "C2/m", "property": "electric field gradients and quadrupole couplings", "method": {"name": "r²SCAN+U+rVV10 (U = 2.5 eV on Fe)", "program": "dft", "known_error": "In our tests on 74 crystals, none a known magnet or with a U, 83 quadrupole couplings lay typically 10% from the measured ones, but small ones can be far off, and in four salts with nearly degenerate d orbitals Fe's Mössbauer splittings were mostly 1.6 to 3 times too large."}, "notes": ["The gradients are for atoms at rest. Vzz is the tensor's principal value of largest size. A coupling is the size of eQVzz/h, for the isotope's tabulated quadrupole moment Q (Stone, IAEA, INDC(NDS)-0833, 2021). A site's number counts its element's sites in the structure's order.", "The gradients are those of the magnetic state, whose order, uneven filling of the orbitals or slight distortion can give a site a gradient or an asymmetry that the structure's symmetry forbids. Where it makes a site's atoms differ, the largest is given. An NQR line leaves out the hyperfine field of that order, which would split it.", "The remaining notes are on the crystal's structure and ground state.", "r²SCAN+U+rVV10 can choose the wrong magnetic order, or give one to a crystal that really has none."], "caution": "Some of these results are doubtful; see the notes after them.", "values": {"sites": {"Cs": {"Vzz_1e21_V_per_m2": 5.98, "asymmetry": 0.63, "isotope": "133Cs", "quadrupole_coupling_size_MHz": 0.496, "highest_NQR_line_MHz": 0.102}, "Fe": {"Vzz_1e21_V_per_m2": -4.0, "asymmetry": 0.97}, "Pd": {"Vzz_1e21_V_per_m2": null}, "Cl1": {"Vzz_1e21_V_per_m2": 9.51, "asymmetry": 0.01, "Vzz_axis": "along c (towards a neighbouring Fe)", "isotope": "35Cl", "quadrupole_coupling_size_MHz": 18.8, "highest_NQR_line_MHz": 9.39}, "Cl2": {"Vzz_1e21_V_per_m2": 9.8, "asymmetry": 0.14, "Vzz_axis": "towards a neighbouring Fe", "isotope": "35Cl", "quadrupole_coupling_size_MHz": 19.4, "highest_NQR_line_MHz": 9.71}, "Cl3": {"Vzz_1e21_V_per_m2": 12.6, "asymmetry": 0.78, "Vzz_axis": "at 33° to its shortest bond (to Fe)", "isotope": "35Cl", "quadrupole_coupling_size_MHz": 24.9, "highest_NQR_line_MHz": 13.7}}}, "structure": {"cell": {"a": 12.553, "b": 6.71, "c": 8.675, "beta": 112.18}, "sites": [["Cs", "2a", 0, 0, 0], ["Fe", "4i", 0.1928, 0, 0.6608], ["Pd", "2d", 0, 0.5, 0.5], ["Cl", "4i", 0.1919, 0, 0.4085], ["Cl", "4i", 0.3667, 0, 0.8538], ["Cl", "8j", 0.0953, 0.2562, 0.7118]], "relaxed_in": "r²SCAN+U+rVV10 (U = 2.5 eV on Fe)", "starting_structure": "a calculated one from the Alexandria database"}, "ground_state": {"method": "r²SCAN+U+rVV10", "program": "dft", "energy_above_hull_meV_per_atom": 99, "magnetic_order": "antiferromagnetic"}, "notes_on_the_results": {"notes": ["In 10²¹ V/m², Vzz comes out as −15.2 (asymmetry 0.07) at Pd. That isn't given as a value, since it's what is left of large parts that cancel, on which our codes have disagreed.", "By Löwdin's projections, Cl1's p orbital along the axis of Vzz holds 1.74 electrons, and the two across it 1.90 each on average; Cl2's p orbital along the axis of Vzz holds 1.73 electrons, and the two across it 1.89 each on average; Cl3's p orbital along the axis of Vzz holds 1.70 electrons, and the two across it 1.88 each on average. These counts move charge from anions to cations, so they compare only between sites with like neighbours, and to about 0.03 electron. In our tests an imbalance of under 0.2 electron followed the gradient poorly.", "Where the asymmetry is near 1, Vzz's sign and axis say little.", "The remaining notes are on the crystal's structure and ground state.", "The crystal has moments on Pd, which has no U, and in our tests on such compounds the gap in r²SCAN+U+rVV10 was typically a third of HSE06's."]}, "run_times": {"this_property": ["r²SCAN+U+rVV10 single point with electric field gradients (24 atoms, 72 k-points, spin-polarised): 2.8 min on 16 vCPUs (Intel Xeon).", "r²SCAN+U+rVV10 single point (24 atoms, 72 k-points, spin-polarised): 2.6 min on 16 vCPUs (Intel Xeon).", "Together these used 85 vCPU-minutes."]}}